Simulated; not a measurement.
{"formula": "Ag2InGaO4", "space_group": "P-3m1", "property": "point defect", "of": {"defect": "N on O's site", "site": ["O", "2d", "1/3", "2/3", 0.4242]}, "method": {"name": "DD-RSH-CAM supercell at one k-point, with the atoms held where r²SCAN left them after a search in PBEsol, and corrected for its size", "program": "VASP 6.6.1, with our DFT code for the band gap and the permittivities, and pydefect 0.10.1 for the correction", "known_error": "Four deep acceptors' levels were 0.4 to 1.2 eV deeper than measured."}, "notes": ["Charges from +1 to −1 were calculated, in a supercell of 96 atoms whose images lie 10.8 Å apart. There, at one mean-value k-point, away from Γ, VASP relaxed nine defect structures with PBEsol, and then, with r²SCAN, the best at each charge that the defect held. A relaxation stops, often at its first step in the second functional, once it is predicted to gain under 4 meV more in the first or 8 meV in the second, and that gain is counted. One that runs out of steps may have up to 50 meV left. The size correction (after Kumagai and Oba) uses a static permittivity of 7.8 to 11.2 by axis. Of two sites it is on the one that is lowest at a charge of −1, by 0.23 eV in PBEsol. Its other charges were started only there, and on another site its levels may differ.", "VASP then ran DD-RSH-CAM on four of the defect's structures and on the perfect cell, with the atoms held. Those are the states that were stable in r²SCAN or might become so, and the hybrid hasn't tested any other charge. The valence-band top is the perfect cell's highest level, moved by r²SCAN's step from its k-point to the true top, and the gap of 2.4 eV is DD-RSH-CAM's by our DFT code. DD-RSH-CAM's share of exact exchange falls from 100% at short range to 19% at long range, which is the inverse of the crystal's electronic permittivity, and is half way between at 0.3 Å.", "The remaining notes are on the crystal's structure and ground state.", "r²SCAN puts Cu's and Ag's filled d levels too high, so such a compound's gap is typically 0.8 to 1.5 eV too narrow, and can close."], "caution": "Some of these results are doubtful; see the notes after them.", "structure": {"cell": {"a": 3.129, "c": 12.581}, "sites": [["Ag", "2d", "1/3", "2/3", 0.2575], ["In", "1a", 0, 0, 0], ["Ga", "1b", 0, 0, 0.5], ["O", "2d", "1/3", "2/3", 0.0915], ["O", "2d", "1/3", "2/3", 0.4242]], "relaxed_in": "r²SCAN", "starting_structure": "a calculated one from the Open Quantum Materials Database"}, "values": {"stable_charges": null, "transition_levels": null}, "ground_state": {"method": "r²SCAN", "program": "our DFT code", "energy_above_hull_meV_per_atom": 49, "magnetic_order": "none"}, "notes_on_the_results": {"notes": ["Its levels in DD-RSH-CAM aren't settled, since at a charge of +1 a carrier has a wide orbital, which in so small a cell gains up to 0.3 eV too much by exchange with itself.", "Counting from the valence-band top, the study from r²SCAN's energies, in HSE06's gap of 1.8 eV, has (0/−1) at 0.76 eV. That puts (0/−1) 0.99 eV below HSE06's conduction-band bottom. That study's energy at a charge of 0 isn't plain r²SCAN's, whose self-interaction tends to spread a carrier. The trapped hole's energy is taken from its orbital, as calculated in the same structure without that carrier.", "These further numbers aren't settled. By DD-RSH-CAM's own states, at +1, 0 and −1, (+1/0) lies 0.05 eV above the valence-band top, and (0/−1) lies 1.16 eV below the conduction-band bottom. The energy of so spread a hole depends on the cell. At its one k-point, the perfect crystal's highest filled level lies 0.02 eV below the valence-band top, and the hole gains up to 0.31 eV by exchange with itself."]}, "run_times": {"this_property": ["Our DFT code, r²SCAN DFPT permittivity and Born charges with their ground state (8 atoms, 225 k-points, further k-points of its own for the field's response): 25 s on 16 vCPUs (Intel Xeon).", "Our DFT code, RPA@r²SCAN dielectric matrix at one q-point with its ground state (8 atoms, 9 k-points, 957 empty bands, 150 eV screening cutoff): 11 s on 16 vCPUs (AMD EPYC).", "Our DFT code, DD-RSH-CAM single point (8 atoms, 225 k-points): 40 s on 16 vCPUs (AMD EPYC).", "Our DFT code, DD-RSH-CAM's screened stand-in single point with band energies (8 atoms, 225 k-points, bands at 2 k-points): 57 s on 16 vCPUs (AMD EPYC).", "Our DFT code, r²SCAN single point (8 atoms, 144 k-points): 5 s on 4 vCPUs (Intel Xeon 6975P-C).", "Our DFT code, HSE06 single point with band energies (8 atoms, 225 k-points, bands at 2 k-points): 49 s on 16 vCPUs (AMD EPYC).", "Our DFT code, r²SCAN single point with band energies (8 atoms, 225 k-points, bands at 4 k-points): 5 s on 4 vCPUs (Intel Xeon).", "Our DFT code, r²SCAN DFPT Γ-point phonons, permittivity and Born charges with their ground state (8 atoms, 225 k-points, further k-points of its own for the field's response): 2.6 min on 4 vCPUs (Intel Xeon Platinum 8488C).", "pydefect, finite-size charge corrections, 14 runs: 2 to 3 s each on 4 vCPUs (AMD EPYC), summing to 39 s.", "Its runs, timed or not, include those on the perfect crystal, and the semilocal search for the defect's structures."]}}